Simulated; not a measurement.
{"formula": "MgMnInS4", "space_group": "Imma", "property": "orbital make-up of the electronic states", "method": {"name": "r²SCAN, with Löwdin's projections of the states", "program": "our DFT code", "known_error": "In our tests on 61 crystals, our DFT code and VASP agreed within 0.05 eV on a centre and 1 point on a share nine times in ten, but another choice of orbitals often changes a share by 10 to 60% of itself, and typically moves a centre by 0.1 eV, or by 0.3 for an early metal's d and 0.7 for a metal's p."}, "notes": ["Our DFT code projects the states on free atoms' orbitals, made orthogonal by Löwdin's method, and our own script averages over energy, so counts and shares are approximate.", "A shell's centre is the mean energy of the middle 80% of its filled states, over all its element's atoms, and its marks are the means around their 10% and 90% points. Its count includes its share of the bonds, so a formally empty shell has one too.", "Energies are from the Fermi level, and states are counted down to −12 eV, or −17 for In 5s, In 5p and S 3p. A shell may have gaps between its marks, so its centre is a mean and needn't be a level. Weight in a distant band can pull a mark far out, and the centre too.", "Densities of states are of both spins, and are converged to about 5%, except beside narrow peaks and in dips. Those at the Fermi level are averaged over about 0.1 eV, so beside a steep edge they take in its tail.", "The rest of the states lies in shells that aren't named, such as most elements' outer s, or in no orbital, as between the atoms. Most metals' empty p shells aren't projected on, so their neighbours' counts and shares take in part of that weight.", "These states are calculated without spin–orbit coupling, which would split In 5p.", "The remaining notes are on the crystal's structure and ground state.", "Without a U, r²SCAN can turn an insulating sulfide or selenide with moments into a metal, as r²SCAN did GaV₄S₈ in our tests, though most such metals had no gap in HSE06 either.", "r²SCAN can give a metal moments that are too large, or that the real one lacks, and can choose the wrong order."], "structure": {"cell": {"a": 7.479, "b": 7.602, "c": 10.345}, "sites": [["Mg", "4e", 0, 0.25, 0.626], ["Mn", "4c", 0.25, 0.25, 0.25], ["In", "4a", 0, 0, 0], ["S", "8h", 0, 0.026, 0.2502], ["S", "8i", 0.2386, 0.25, 0.0163]], "relaxed_in": "r²SCAN", "starting_structure": "a calculated one from the Materials Project"}, "values": {"filled_shells": {"Mn 3d": {"electrons_per_atom": 5.2, "centre_eV": -3.53, "lower_mark_eV": -4.7, "upper_mark_eV": -1.7}, "In 5s": {"electrons_per_atom": 0.9, "centre_eV": -6.99, "lower_mark_eV": -13.7, "upper_mark_eV": -4.1}, "In 5p": {"electrons_per_atom": 1.6, "centre_eV": null, "lower_mark_eV": null, "upper_mark_eV": -2.3}, "S 3p": {"electrons_per_atom": 4.9, "centre_eV": -3.03, "lower_mark_eV": -5.2, "upper_mark_eV": -1.3}}, "states_at_the_fermi_level_per_eV_per_atom": 0.17, "mean_states_per_eV_per_atom_in_ranges_from_the_fermi_level": {"−1.5 to 0 eV": 0.34, "−0.3 to 0 eV": 0.18, "0 to 0.3 eV": 0.3, "0 to 1.5 eV": 0.13}, "shares_at_the_fermi_level_percent": {"S 3p": 63, "Mn 3d": 30, "In 5p": 1, "the rest": 5}, "states_at_the_fermi_level_per_eV_per_atom_of_its_element": {"Mn 3d": 0.35, "In 5s": 0.001, "In 5p": 0.014, "S 3p": 0.18}}, "ground_state": {"method": "r²SCAN", "program": "our DFT code", "energy_above_hull_meV_per_atom": 52, "magnetic_order": "ferromagnetic"}, "notes_on_the_results": {"notes": ["Part of In 5p lies far down, among the s bands, which pull its lower mark down to −13.4 eV, and can pull its centre too, which comes out at −7.30 eV, so neither is given as a value.", "Within 1.5 eV of the Fermi level the density of states, per eV and atom and averaged over about 0.1 eV, is highest (0.90) at −1.25 eV. Unaveraged, it is under 0.002, as in a gap or a very light band, from about +0.67 to +0.92 eV."]}, "run_times": {"this_property": ["Our DFT code, r²SCAN single point with density of states (14 atoms, 7×7×7 k-mesh, 13×13×13 k-mesh for the density of states, spin-polarised): 1.9 min on 16 vCPUs (AMD EPYC)."]}}